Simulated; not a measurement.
{"formula": "Tl2Cu(SeO4)2·6H2O", "space_group": "P2_1/c", "property": "orbital make-up of the electronic states", "method": {"name": "r²SCAN+U (U = 3 eV on Cu), with Löwdin's projections of the states", "program": "our DFT code", "known_error": "In our tests on eleven compounds of Cr to Ni, VASP's U, which acts on other orbitals than our DFT code's, gave the d states 1 to 9 points more of the valence edge, in one made the lowest empty state another band's, and moved the d states' centre up by up to 0.4 eV and the anion's p down by up to 0.6 in the five where those were compared, while another choice of orbitals often changes a share by 10 to 60% of itself."}, "notes": ["Our DFT code projects the states on free atoms' orbitals, made orthogonal by Löwdin's method, and our own script averages over energy, so counts and shares are approximate.", "A shell's centre is the mean energy of the middle 80% of its filled states, over all its element's atoms, and its marks are the means around their 10% and 90% points. Its count includes its share of the bonds, so a formally empty shell has one too.", "What a shell has below the lowest energy that is counted, as in the 2s bands of N, O and F, is left out, so its count can be short.", "Energies are from the valence-band top, and states are counted down to −12 eV, or −17 for Tl 6s. A shell may have gaps between its marks, so its centre is a mean and needn't be a level. Weight in a distant band can pull a mark far out, and the centre too.", "The U lowers the filled states of the shell that it acts on and raises the empty ones, so these figures depend on its size.", "The shares of the highest filled and the lowest empty state are means over any states that are degenerate with them. Those within 0.3 eV can differ, since a flatter band nearby can outweigh that state.", "The rest of the states lies in shells that aren't named, such as most elements' outer s, or in no orbital, as between the atoms. Most metals' empty p shells aren't projected on, so their neighbours' counts and shares take in part of that weight.", "These states are calculated without spin–orbit coupling, which would split Se 4p and Tl 6p.", "The remaining notes are on the crystal's structure and ground state.", "In our tests on ten oxides and oxychlorides of divalent Cu, the gap in r²SCAN with a U missed measured ones by 0.4 eV on average, and was from 1.0 too narrow to 0.4 too wide.", "r²SCAN+U can choose the wrong magnetic order, or give one to a crystal that really has none.", "Where Cu is beyond divalent, the gap and the moments can be false: r²SCAN with a U gave both to LaCuO₃, whose films are paramagnetic metals (Wang et al., arXiv:2504.07369, 2025)."], "caution": "The crystal's structure or ground state is in some doubt; see the notes after the results.", "structure": {"cell": {"a": 6.305, "b": 12.478, "c": 9.34, "beta": 104.55}, "sites": [["Tl", "4e", 0.3459, 0.1509, 0.6286], ["Cu", "2a", 0, 0, 0], ["H", "4e", 0.0098, 0.1899, 0.8362], ["H", "4e", 0.0708, 0.6005, 0.7821], ["H", "4e", 0.0891, 0.1216, 0.2329], ["H", "4e", 0.3141, 0.6362, 0.5324], ["H", "4e", 0.3112, 0.0865, 0.1944], ["H", "4e", 0.3255, 0.5557, 0.404], ["Se", "4e", 0.2713, 0.6363, 0.1044], ["O", "4e", 0.0307, 0.6714, 0.1304], ["O", "4e", 0.0376, 0.1158, 0.8113], ["O", "4e", 0.1579, 0.1077, 0.1512], ["O", "4e", 0.2415, 0.5656, 0.9524], ["O", "4e", 0.2838, 0.5614, 0.4988], ["O", "4e", 0.4058, 0.5612, 0.2443], ["O", "4e", 0.4186, 0.7445, 0.0972]], "relaxed_in": "r²SCAN+U (U = 3 eV on Cu)", "starting_structure": "a calculated one from the Materials Project"}, "values": {"filled_shells": {"Tl 6s": {"electrons_per_atom": 2.0, "centre_eV": -2.37, "lower_mark_eV": -4.2, "upper_mark_eV": -0.3}, "Tl 6p": {"electrons_per_atom": 0.5, "centre_eV": -2.51, "lower_mark_eV": -5.9, "upper_mark_eV": -1.2}, "Cu 3d": {"electrons_per_atom": 9.2, "centre_eV": -3.12, "lower_mark_eV": -5.5, "upper_mark_eV": -1.1}, "H 1s": {"electrons_per_atom": 0.4, "centre_eV": -7.16, "lower_mark_eV": -8.3, "upper_mark_eV": -4.1}, "Se 4p": {"electrons_per_atom": 1.4, "centre_eV": -5.5, "lower_mark_eV": -6.6, "upper_mark_eV": -4.2}, "O 2p": {"electrons_per_atom": 4.9, "centre_eV": -3.21, "lower_mark_eV": -7.3, "upper_mark_eV": -0.9}}, "shares_within_0.3_eV_of_the_valence_band_top_percent": {"O 2p": 57, "Tl 6s": 22, "Cu 3d": 18, "Tl 6p": 1, "the rest": 2}, "shares_within_0.3_eV_of_the_conduction_band_bottom_percent": {"Cu 3d": 74, "O 2p": 20, "the rest": 5}, "shares_of_the_highest_filled_state_percent": {"O 2p": 54, "Cu 3d": 23, "Tl 6s": 20, "the rest": 2}, "shares_of_the_lowest_empty_state_percent": {"Cu 3d": 75, "O 2p": 19, "Tl 6p": 1, "the rest": 5}, "other_spins_edge_below_the_valence_band_top_eV": 0.18, "other_spins_edge_above_the_conduction_band_bottom_eV": 1.74, "top_and_bottom_have_opposite_spins": false}, "ground_state": {"method": "r²SCAN+U", "program": "our DFT code", "energy_above_hull_meV_per_atom": 0, "magnetic_order": "ferromagnetic", "kind_of_order_is_decided_in_this_method": false}, "notes_on_the_results": {"notes": ["The remaining notes are on the crystal's structure and ground state.", "The magnetic order is undecided, since the lowest states are too close to rank with confidence.", "The electrons with a U may settle in several states, and this is the lowest that a search found in this cell."]}, "run_times": {"this_property": ["Our DFT code, r²SCAN+U single point with density of states (62 atoms, 36 k-points, 270-point k-mesh for the density of states, spin-polarised): 16 min on 16 vCPUs (Intel Xeon)."]}}